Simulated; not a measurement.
{"film": "amorphous InGaZnO₄ of low density (4.75 g/cm³)", "defect": "an oxygen vacancy", "method": "Plane-wave PAW DFT in VASP 6.6.1, with the potentials In_d, Ga_d_GW, Zn, O and H, at 450 eV, in a periodic amorphous cell of about 72 metal atoms, made self-consistent at the one k-point (¼, ¼, ¼). Each run begins with a rough one in PBEsol, which in a charged cell gives a BRMIX warning, as it starts from neutral atoms. Every run is a single point at a structure that r²SCAN relaxed in our DFT code, in a cell that a learned potential had quenched. A defect's structure is a minimum from a search about one site. It needn't be the lowest there, nor its charge the stable one. The cell has one defect for about 100 O, and a uniform background cancels any charge. Its O are matched to the perfect film's by the least movement, which also names any vacant site, and a distance from the defect is from the nearest of that site and its H. r²SCAN and LAK are meta-GGAs, and HSE06 is a screened hybrid. A shift is a core electron's binding energy, as XPS sees it, less its element's mean in the perfect cell. An initial-state shift has no hole, and is that of the depth of r²SCAN's 1s level, for the metals too. A shift with the hole comes from the cost in total energy of taking an electron from one atom's O 1s, In 3d, Ga 2p or Zn 2p shell and out of the cell, while the valence electrons relax, without spin, and the atoms and the other core electrons are held. That cost less the 1s level's depth is set against its mean over eight O, or two atoms of that metal, drawn at random from the perfect cell, and the difference is added to the initial-state shift. A defect's cell is aligned with the perfect one on the levels of the half of the atoms that lie furthest from the defect. The atoms described are any hydroxyl's O, the nearest metal to any H on metal and, where electrons are trapped, the nearby metal or pair of metals whose spheres gain most s electrons in r²SCAN. Beside an H, those must also match the metals that hold the electrons in our DFT code. If that leaves no O or no metal, the most changed one is added, which is that within 4 Å whose 1s level the defect moves most, up or down. In, Ga and Zn count as bonded to O within 2.65, 2.35 and 2.5 Å, and to H within 2.45, 2.2 and 2.25, and H to O within 1.3.", "film's_making": "The film is modelled by 8 cubic, periodic and stoichiometric cells of 168 atoms, with no surface and no hydrogen of their own. A learned potential cooled each from a melt, at 10 K/ps from 1,900 to 700 K, in a swollen box that it then released, which left it less dense, with wider voids. r²SCAN relaxed the cells to zero pressure, though a cube keeps a shear stress of about 1 GPa, and aged them: it put a vacancy (neutral, and +2) or a proton at each O, or a hydride beside each metal atom, relaxed, undid that and relaxed again, and kept any form that was over 0.04 eV lower with no O–O or metal–metal bond. A wider search can still find lower ones. A sputtered or ALD film isn't made so, and its structure may differ.", "known_errors": "An initial-state shift can have the wrong sign beside a defect: in our first 450 or so defects, r²SCAN's hole added 0.4 to 1.0 eV at a hydroxyl, and took 0.3 to 1.0 eV from a metal with trapped electrons, 0.2 ± 0.1 from a hydride's metal and 0.1 ± 0.2 from an O beside a vacancy. Beside a charged defect that was alone, with no free carriers, the shifts would be roughly 0.2 eV higher for each positive charge and lower for each negative one, which can be 100% of them, and that isn't added. The few drawn atoms leave the zero of the shifts with a hole unsure by about 0.04 eV, or 8% of a shift of 0.5 eV. In five defects' cells, a cutoff of 600 eV or four k-points moved r²SCAN's shifts by at most 0.01 eV, or 2% of their mean size. Between gases, such shifts were within about 5% of those of PySCF with all electrons, though each metal had only two or three gases. No larger cell was tried, and no second code has repeated a film.", "lab_check": "Against hydroxyls' measured O 1s shifts in eight crystalline hydroxides and oxyhydroxides, r²SCAN's were 14% (0.16 eV) off on average, mostly too small, which passes our bar of 25%. LAK's and HSE06's were 12% off. In amorphous InGaZnO₄, ZnGa₂O₄ and ZnAl₂O₄, seven separations of O 1s from a metal's line, less the same in that metal's own oxide, were 92% (0.23 eV) off in r²SCAN, which misses that bar, though the sources themselves scatter by 0.1 to 0.3 eV. The shifts of metal–metal bonds in GaSe and InSe had the right sign and were 33% too small, but are too few for a test. No shift at a vacancy or a hydride was checked.", "series": "XPS shifts: oxygen vacancies in amorphous InGaZnO₄ of low density (4.75 g/cm³)", "cell": {"name": "cell 4, site 149, from a later search", "atoms_with_no_defect": "In24 Ga24 Zn24 O96", "side_Å": 13.71, "film's_density_g/cm³": 4.75}, "charge": "+2", "metals_about_the_vacant_site_in_the_perfect_film": "InZn3", "atoms_within_4_Å_of_the_defect_or_described_below,_by_their_numbers_in_this_cell,_xyz_in_Å": "the vacant site: 0.00 0.00 0.00; Zn 53: -1.49 0.82 1.00; O 121: -1.63 -1.08 0.56; Zn 62: 2.43 -0.08 0.45; In 22: -0.07 -2.01 1.46; O 110: 1.67 -1.80 0.43; O 101: 0.03 1.59 1.93; O 132: -2.05 1.69 -0.67; Zn 50: -1.28 1.10 -2.30; Zn 64: -2.71 -1.33 -1.00; O 148: -1.88 -0.69 -2.66; O 107: -0.23 -0.78 3.28; O 124: 2.96 1.63 -0.11; Ga 35: 0.99 0.72 3.19; O 111: 2.59 0.15 2.50; O 160: -3.09 1.08 2.22", "atoms": [{"line": "O 1s of atom 132", "is": "the most changed O within 4 Å", "neighbours_(and_how_many_O_each_metal_has)": "Zn at 1.89 Å (3 O), Zn at 1.96 Å (4 O), Zn at 2.00 Å (4 O), Zn at 2.04 Å (4 O)", "from_the_defect_Å": 2.74, "in_the_perfect_film": "Zn at 1.94 Å (4 O), Zn at 1.94 Å (4 O), Zn at 1.98 Å (4 O), Zn at 2.05 Å (4 O)", "moved_from_there_Å": 0.12, "initial-state_shift_in_r²SCAN_eV": 0.26, "of_which_the_change_from_the_perfect_film_eV": 0.35, "shift_with_the_hole_eV": {"r²SCAN": 0.11, "LAK": 0.09, "HSE06": 0.06}}, {"line": "Zn 2p of atom 50", "is": "the most changed metal within 4 Å", "neighbours": "O at 1.88, 1.89 and 1.92 Å; nearest metal Ga at 3.04 Å", "from_the_defect_Å": 2.85, "in_the_perfect_film": "O at 1.97, 1.98, 2.00 and 2.04 Å; nearest metal Zn at 2.84 Å", "moved_from_there_Å": 0.79, "initial-state_shift_in_r²SCAN_eV": 0.8, "of_which_the_change_from_the_perfect_film_eV": 0.72, "shift_with_the_hole_eV": {"r²SCAN": 0.75, "LAK": 0.8, "HSE06": 0.78}}], "other_atoms_within_4_Å": {"columns": "the atom (and its neighbours), its distance from the defect in Å, its initial-state shift in r²SCAN, and the change in that from the perfect film, in eV", "rows": ["Zn 53 (4 O) 1.98 -0.07 -0.26", "O 121 (InZn2) 2.04 0.13 0.21", "Zn 62 (4 O) 2.47 0.28 0.13", "In 22 (4 O, was 5 O) 2.48 0.44 0.10", "O 110 (In2Zn, was In2GaZn) 2.49 0.06 -0.12", "O 101 (GaZn2) 2.50 0.04 0.29", "Zn 64 (4 O) 3.18 0.18 0.00", "O 148 (InZn3) 3.33 0.48 0.01", "O 107 (In2GaZn) 3.38 1.06 0.12", "O 124 (InZn2) 3.38 -0.23 0.01", "Ga 35 (4 O) 3.42 0.31 0.05", "O 111 (Ga2Zn) 3.60 0.11 -0.09", "O 160 (Ga2Zn, was InGa2Zn) 3.96 0.60 -0.04"]}, "initial-state_shifts_in_r²SCAN_of_the_cell's_95_O": {"mean_change_from_the_perfect_film_of_the_9_within_4_Å_eV": 0.08, "greatest_eV": {"here": 1.06, "at_the_same_sites_in_the_perfect_film": 0.94}, "number_over_+0.8_eV": {"here": 1, "at_the_same_sites_in_the_perfect_film": 2}}, "rough_addition_to_the_shifts_beside_the_defect_if_it_were_alone,_with_no_background_or_free_carriers,_as_a_point_charge_in_the_film's_calculated_static_permittivity_eV": 0.61, "mean_seconds_for_one_hole_on_16_vCPUs,_with_the_last_two_starting_from_r²SCAN's_orbitals": {"the start in PBEsol": 318, "r²SCAN": 482, "LAK": 566, "HSE06": 2698}, "run_times": ["r²SCAN ground state, with core levels and field gradients, in VASP, 2 runs (167 to 168 atoms): 566 to 742 s each on 16 vCPUs (AMD EPYC, Intel Xeon).", "single points with a core hole in r²SCAN, then LAK, then HSE06, in VASP, 2 runs (167 atoms): 3,148 to 4,985 s each on 16 vCPUs (AMD EPYC).", "LAK ground state, with core levels and field gradients, in VASP (167 atoms): 925 s on 16 vCPUs (Intel Xeon).", "HSE06 ground state, with core levels and field gradients, in VASP (167 atoms): 3,610 s on 16 vCPUs (AMD EPYC)."]}